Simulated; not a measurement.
{"film": "amorphous InGaZnO₄ of low density (5.24 g/cm³)", "defect": "none", "method": "Plane-wave PAW DFT in VASP 6.6.1, with the potentials In_d, Ga_d_GW, Zn, O and H, at 450 eV, in a periodic amorphous cell of about 72 metal atoms, made self-consistent at the one k-point (¼, ¼, ¼). Each run begins with a rough one in PBEsol, which in a charged cell gives a BRMIX warning, as it starts from neutral atoms. Every run is a single point at a structure that r²SCAN relaxed in our DFT code, in a cell that a learned potential had quenched. The O K edge is the absorption of X-rays by one O's 1s electron, in the dipole approximation, as the mean of three polarisations. The cell is made self-consistent, without spin, with a whole 1s electron or half of one taken from that O and from the cell, in the meta-GGA r²SCAN or LAK. With that density held, the empty levels are found at four special k-points. A line's energy is its level, plus the cost in total energy of the whole hole in the same functional, plus one constant for each method, which puts crystalline ZnO's highest peak at 537.6 eV, the median of seven published spectra, which span 1.1 eV. Lines are Gaussians, 1 eV wide at half height, and there are no vibrations or excitations of a second electron. Everything is for 528 to 548 eV. The edge is where the cross-section first reaches 0.25 Mb, the mean energy is weighted by it, and a peak is a maximum that stands out by 3% of the highest. An initial-state shift is the depth of r²SCAN's 1s level with no hole, less the mean in the perfect cell. The O were drawn at random. In, Ga and Zn count as bonded to O within 2.65, 2.35 and 2.5 Å, and to H within 2.45, 2.2 and 2.25, and H to O within 1.3.", "film's_making": "The film is modelled by 8 cubic, periodic and stoichiometric cells of 168 atoms, with no surface and no hydrogen of their own. A learned potential cooled each from a melt, at 10 K/ps from 1,900 to 700 K, in a swollen box that it then released, which left it less dense, with wider voids. r²SCAN relaxed the cells to zero pressure, though a cube keeps a shear stress of about 1 GPa, and aged them: it put a vacancy (neutral, and +2) or a proton at each O, or a hydride beside each metal atom, relaxed, undid that and relaxed again, and kept any form that was over 0.04 eV lower with no O–O or metal–metal bond. A wider search can still find lower ones. A sputtered or ALD film isn't made so, and its structure may differ.", "known_errors": "At three sites in r²SCAN with a whole hole, a 3×3×3 mesh in place of the four k-points changed the cross-section by 1% on average, and moved the edge and peaks by at most 0.1 eV, though a faint peak can come or go. No larger cell was tried, and no second code has repeated a spectrum.", "lab_check": "Six measured peaks of crystalline β-Ga₂O₃, In₂O₃ and Mg(OH)₂ were compared with our nearest ones. On the scale that we had fixed beforehand, from the highest peaks of ZnO and MgO, r²SCAN's with a whole hole were 1.0 eV off on average, or 30% of the peaks' spacing, which misses our bar of 15%. That matched different peaks of MgO, so after seeing the spectra we set the scale here on ZnO alone. On it the miss is 0.5 eV (15%) with a whole hole in either functional, which is no fresh test. Half a hole does as well on the oxides, but gives no separate first peak in the hydroxide. The heights weren't checked, and we found no measured spectrum of a film like these or of a defect.", "series": "O K edges: perfect cells of amorphous InGaZnO₄ of low density (5.24 g/cm³)", "cell": {"name": "cell 3", "atoms": "In24 Ga24 Zn24 O96", "side_Å": 13.47, "film's_density_g/cm³": 5.24}, "atoms": [{"O": "atom 127", "neighbours_(and_how_many_O_each_metal_has)": "Ga at 1.81 Å (4 O), Ga at 1.87 Å (4 O), In at 2.23 Å (6 O)", "initial-state_shift_in_r²SCAN_eV": 0.04, "cross-section_in_Mb_at_every_0.5_eV_from_528_eV": {"r²SCAN, whole hole": "0.00 0.00 0.00 0.00 0.00 0.00 0.01 0.05 0.15 0.32 0.55 0.79 0.87 0.85 0.83 0.91 1.09 1.14 1.11 1.04 0.86 0.68 0.61 0.57 0.49 0.43 0.39 0.35 0.32 0.33 0.32 0.30 0.29 0.33 0.36 0.36 0.38 0.38 0.35 0.33 0.33"}, "peaks_in_eV_(and_Mb)": {"r²SCAN, whole hole": "536.4 (1.14), 546.3 (0.39)", "r²SCAN, half a hole": "537.2 (1.35), 545.9 (0.43)", "LAK, whole hole": "536.2 (1.14), 546.0 (0.38)"}, "edge_eV": {"r²SCAN, whole hole": 532.32, "r²SCAN, half a hole": 532.43, "LAK, whole hole": 532.22}, "mean_energy_eV": {"r²SCAN, whole hole": 538.52, "r²SCAN, half a hole": 538.95, "LAK, whole hole": 538.46}}, {"O": "atom 135", "neighbours_(and_how_many_O_each_metal_has)": "Ga at 1.83 Å (4 O), Zn at 1.91 Å (3 O), In at 2.14 Å (6 O)", "initial-state_shift_in_r²SCAN_eV": 0.03, "cross-section_in_Mb_at_every_0.5_eV_from_528_eV": {"r²SCAN, whole hole": "0.00 0.00 0.00 0.00 0.00 0.01 0.03 0.08 0.17 0.35 0.72 1.07 1.11 1.03 0.91 0.82 0.79 0.70 0.62 0.65 0.73 0.77 0.76 0.72 0.60 0.44 0.39 0.42 0.42 0.42 0.40 0.38 0.36 0.34 0.33 0.31 0.31 0.31 0.30 0.31 0.34"}, "peaks_in_eV_(and_Mb)": {"r²SCAN, whole hole": "533.8 (1.12), 538.5 (0.77)", "r²SCAN, half a hole": "534.5 (1.09), 536.0 (0.96), 539.3 (1.00), 541.6 (0.59)", "LAK, whole hole": "533.6 (1.07), 538.5 (0.71), 541.7 (0.44)"}, "edge_eV": {"r²SCAN, whole hole": 532.26, "r²SCAN, half a hole": 532.35, "LAK, whole hole": 532.12}, "mean_energy_eV": {"r²SCAN, whole hole": 538.43, "r²SCAN, half a hole": 538.83, "LAK, whole hole": 538.36}}, {"O": "atom 88", "neighbours_(and_how_many_O_each_metal_has)": "Ga at 1.79 Å (4 O), Ga at 1.87 Å (5 O), Zn at 1.91 Å (4 O)", "initial-state_shift_in_r²SCAN_eV": -0.49, "cross-section_in_Mb_at_every_0.5_eV_from_528_eV": {"r²SCAN, whole hole": "0.00 0.00 0.00 0.00 0.00 0.01 0.03 0.07 0.13 0.18 0.27 0.43 0.67 0.86 0.99 1.05 0.92 0.83 0.85 1.01 1.16 1.03 0.82 0.68 0.58 0.50 0.48 0.44 0.39 0.42 0.43 0.41 0.41 0.42 0.40 0.36 0.34 0.34 0.34 0.34 0.32"}, "peaks_in_eV_(and_Mb)": {"r²SCAN, whole hole": "535.4 (1.05), 538.0 (1.16), 542.9 (0.43)", "r²SCAN, half a hole": "535.4 (0.98), 538.1 (1.37)", "LAK, whole hole": "535.4 (1.01), 537.8 (1.05), 542.7 (0.43)"}, "edge_eV": {"r²SCAN, whole hole": 532.92, "r²SCAN, half a hole": 533.07, "LAK, whole hole": 532.8}, "mean_energy_eV": {"r²SCAN, whole hole": 538.99, "r²SCAN, half a hole": 539.48, "LAK, whole hole": 538.92}}, {"O": "atom 92", "neighbours_(and_how_many_O_each_metal_has)": "Ga at 1.87 Å (4 O), Zn at 1.96 Å (4 O), In at 2.04 Å (5 O)", "initial-state_shift_in_r²SCAN_eV": 0.0, "cross-section_in_Mb_at_every_0.5_eV_from_528_eV": {"r²SCAN, whole hole": "0.00 0.00 0.00 0.00 0.00 0.01 0.03 0.10 0.24 0.43 0.71 0.99 1.02 0.89 0.79 0.87 1.04 1.04 0.86 0.67 0.59 0.60 0.58 0.56 0.51 0.43 0.38 0.37 0.36 0.35 0.35 0.37 0.37 0.32 0.31 0.34 0.36 0.33 0.32 0.31 0.33"}, "peaks_in_eV_(and_Mb)": {"r²SCAN, whole hole": "533.8 (1.04), 536.2 (1.08), 545.9 (0.36)", "r²SCAN, half a hole": "536.2 (1.22)", "LAK, whole hole": "533.5 (1.02), 536.0 (1.05), 538.9 (0.58), 543.7 (0.37), 545.7 (0.37)"}, "edge_eV": {"r²SCAN, whole hole": 532.03, "r²SCAN, half a hole": 531.99, "LAK, whole hole": 531.91}, "mean_energy_eV": {"r²SCAN, whole hole": 538.34, "r²SCAN, half a hole": 538.67, "LAK, whole hole": 538.26}}, {"O": "atom 155", "neighbours_(and_how_many_O_each_metal_has)": "Zn at 1.91 Å (4 O), Zn at 1.97 Å (4 O), In at 2.11 Å (6 O)", "initial-state_shift_in_r²SCAN_eV": -0.5, "cross-section_in_Mb_at_every_0.5_eV_from_528_eV": {"r²SCAN, whole hole": "0.00 0.00 0.00 0.00 0.01 0.04 0.09 0.22 0.46 0.72 0.92 0.96 0.82 0.62 0.55 0.59 0.67 0.72 0.74 0.80 0.83 0.82 0.73 0.61 0.55 0.54 0.55 0.51 0.44 0.40 0.37 0.33 0.33 0.33 0.32 0.30 0.30 0.34 0.37 0.36 0.34"}, "peaks_in_eV_(and_Mb)": {"r²SCAN, whole hole": "533.4 (0.97), 538.2 (0.83)", "r²SCAN, half a hole": "533.6 (1.00), 538.4 (0.99), 540.8 (0.73), 546.8 (0.42)", "LAK, whole hole": "533.3 (0.87), 538.1 (0.79), 546.9 (0.37)"}, "edge_eV": {"r²SCAN, whole hole": 531.57, "r²SCAN, half a hole": 531.47, "LAK, whole hole": 531.37}, "mean_energy_eV": {"r²SCAN, whole hole": 538.4, "r²SCAN, half a hole": 538.61, "LAK, whole hole": 538.39}}, {"O": "atom 130", "neighbours_(and_how_many_O_each_metal_has)": "Ga at 1.86 Å (4 O), Ga at 1.87 Å (4 O), In at 2.23 Å (5 O)", "initial-state_shift_in_r²SCAN_eV": 0.51, "cross-section_in_Mb_at_every_0.5_eV_from_528_eV": {"r²SCAN, whole hole": "0.00 0.00 0.00 0.00 0.00 0.00 0.00 0.02 0.07 0.23 0.57 0.96 1.13 1.08 1.09 1.14 1.21 1.15 0.96 0.77 0.63 0.53 0.48 0.43 0.42 0.40 0.36 0.36 0.37 0.37 0.35 0.34 0.35 0.34 0.30 0.28 0.29 0.31 0.32 0.31 0.32"}, "peaks_in_eV_(and_Mb)": {"r²SCAN, whole hole": "534.0 (1.13), 536.1 (1.22)", "r²SCAN, half a hole": "536.2 (1.56)", "LAK, whole hole": "534.0 (1.11), 535.7 (1.20)"}, "edge_eV": {"r²SCAN, whole hole": 532.54, "r²SCAN, half a hole": 532.57, "LAK, whole hole": 532.49}, "mean_energy_eV": {"r²SCAN, whole hole": 538.25, "r²SCAN, half a hole": 538.64, "LAK, whole hole": 538.22}}, {"O": "atom 115", "neighbours_(and_how_many_O_each_metal_has)": "Ga at 1.86 Å (4 O), Ga at 1.86 Å (4 O), In at 2.17 Å (5 O)", "initial-state_shift_in_r²SCAN_eV": -0.04, "cross-section_in_Mb_at_every_0.5_eV_from_528_eV": {"r²SCAN, whole hole": "0.00 0.00 0.00 0.00 0.00 0.01 0.03 0.10 0.22 0.43 0.66 0.81 0.96 0.97 0.77 0.71 0.78 0.88 0.94 0.93 0.94 0.84 0.66 0.55 0.49 0.48 0.53 0.56 0.54 0.47 0.40 0.38 0.34 0.32 0.31 0.29 0.27 0.28 0.31 0.33 0.34"}, "peaks_in_eV_(and_Mb)": {"r²SCAN, whole hole": "534.2 (1.00), 537.0 (0.95), 541.6 (0.56)", "r²SCAN, half a hole": "534.6 (0.86), 537.9 (1.16), 541.7 (0.75)", "LAK, whole hole": "534.3 (0.93), 537.8 (0.90), 541.4 (0.55)"}, "edge_eV": {"r²SCAN, whole hole": 532.1, "r²SCAN, half a hole": 532.06, "LAK, whole hole": 532.03}, "mean_energy_eV": {"r²SCAN, whole hole": 538.51, "r²SCAN, half a hole": 538.96, "LAK, whole hole": 538.5}}, {"O": "atom 122", "neighbours_(and_how_many_O_each_metal_has)": "In at 2.06 Å (5 O), In at 2.06 Å (6 O), In at 2.14 Å (5 O), In at 2.64 Å (6 O)", "initial-state_shift_in_r²SCAN_eV": -0.07, "cross-section_in_Mb_at_every_0.5_eV_from_528_eV": {"r²SCAN, whole hole": "0.00 0.00 0.00 0.00 0.01 0.04 0.10 0.24 0.55 0.98 1.15 0.98 0.81 0.65 0.60 0.56 0.48 0.43 0.47 0.55 0.58 0.62 0.70 0.70 0.62 0.51 0.49 0.52 0.50 0.44 0.40 0.35 0.35 0.38 0.36 0.34 0.32 0.31 0.33 0.35 0.39"}, "peaks_in_eV_(and_Mb)": {"r²SCAN, whole hole": "532.9 (1.15), 539.2 (0.72), 544.5 (0.38)", "r²SCAN, half a hole": "533.0 (1.10), 539.1 (0.84)", "LAK, whole hole": "532.8 (1.05), 539.0 (0.69), 544.3 (0.39)"}, "edge_eV": {"r²SCAN, whole hole": 531.53, "r²SCAN, half a hole": 531.37, "LAK, whole hole": 531.45}, "mean_energy_eV": {"r²SCAN, whole hole": 538.36, "r²SCAN, half a hole": 538.46, "LAK, whole hole": 538.36}}], "mean_spectrum_of_those_atoms": {"cross-section_in_Mb_at_every_0.5_eV_from_528_eV": {"r²SCAN, whole hole": "0.00 0.00 0.00 0.00 0.00 0.01 0.04 0.11 0.25 0.46 0.69 0.87 0.92 0.87 0.82 0.83 0.87 0.86 0.82 0.80 0.79 0.74 0.67 0.60 0.53 0.47 0.45 0.44 0.42 0.40 0.38 0.36 0.35 0.35 0.34 0.32 0.32 0.33 0.33 0.33 0.34", "r²SCAN, half a hole": "0.00 0.00 0.00 0.00 0.01 0.03 0.07 0.14 0.26 0.42 0.58 0.72 0.80 0.83 0.85 0.89 0.97 0.99 0.97 0.97 0.99 0.95 0.89 0.81 0.70 0.64 0.61 0.59 0.56 0.52 0.47 0.45 0.43 0.41 0.39 0.38 0.37 0.37 0.37 0.37 0.38", "LAK, whole hole": "0.00 0.00 0.00 0.00 0.01 0.02 0.05 0.14 0.28 0.49 0.71 0.85 0.87 0.82 0.81 0.85 0.87 0.83 0.78 0.75 0.73 0.68 0.63 0.58 0.51 0.45 0.44 0.43 0.41 0.39 0.36 0.35 0.35 0.34 0.33 0.32 0.32 0.33 0.33 0.33 0.34"}, "peaks_in_eV_(and_Mb)": {"r²SCAN, whole hole": "533.9 (0.92), 536.1 (0.88)", "r²SCAN, half a hole": "537.9 (0.99)", "LAK, whole hole": "533.8 (0.88), 535.9 (0.87)"}, "edge_eV": {"r²SCAN, whole hole": 532.01, "r²SCAN, half a hole": 531.98, "LAK, whole hole": 531.91}, "mean_energy_eV": {"r²SCAN, whole hole": 538.48, "r²SCAN, half a hole": 538.82, "LAK, whole hole": 538.44}}, "run_times": ["r²SCAN ground state, with core levels and field gradients, in VASP (168 atoms): 925 s on 16 vCPUs (Intel Xeon).", "r²SCAN single point with a core hole, and its absorption at that density, in VASP, 8 runs (168 atoms): 2,027 to 3,167 s each on 16 vCPUs (AMD EPYC, Intel Xeon).", "r²SCAN single point with half a core hole, and its absorption at that density, in VASP, 8 runs (168 atoms): 2,096 to 4,090 s each on 16 vCPUs (AMD EPYC, Intel Xeon).", "LAK single point with a core hole, and its absorption at that density, in VASP, 8 runs (168 atoms): 1,800 to 4,048 s each on 16 vCPUs (AMD EPYC, Intel Xeon).", "LAK ground state, with core levels and field gradients, in VASP (168 atoms): 799 s on 16 vCPUs (AMD EPYC)."]}